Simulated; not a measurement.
{"step": "CHCHC* → CHCC* + H*", "face": "Al₃Ti(110)", "about": "Part of a network of reactions for the thermal atomic layer deposition of Al3Ti on itself. The slab was cut from the crystal at rev-vdW-DF2's lattice (a = 3.833, c = 8.610 Å), and is 8.1 Å thick, with its lowest 57% of atoms held and Al outermost. In rev-vdW-DF2 it had the lowest surface energy of 23 endings of 9 low-index faces that aren't polar, each in its smallest cell, at chemical potentials midway between those of the film's equilibria with its two neighbouring solids. In rev-vdW-DF2's tests of this slab with Cl, CO and an adatom, a finer k-mesh than the energies' moved an energy of adsorption by up to 0.03 eV (1.9%), a wider cell (where the site was the same) by 0.007 eV (0.5%), and more held layers by 0.07 eV (4.5%), where the percentages are of those energies' mean size.", "method": "Plane-wave PAW DFT in our DFT code. rev-vdW-DF2 made the structures and vibrations, from starts that learned potentials proposed, and r²SCAN+rVV10, optB88-vdW and RPBE are single points on those structures. optB88-vdW is close kin to rev-vdW-DF2, so their agreement shows little, and RPBE has no dispersion, so it binds large fragments too weakly. A star marks what is adsorbed. Each fragment is alone in its cell on a clean face, where a film that grows is crowded and rough. Energies are electronic, with no zero-point energy unless they say so. The slab is Al66Ti18, with its lowest 48 atoms held, in a cell of 1.40 nm² by 25 Å, with a dipole correction. Its k-mesh is 2×2 shifted for structures and 3×3 shifted for energies, which are extrapolated from a Gaussian smearing of 0.2 eV. Each energy had a search for lower electronic states. rev-vdW-DF2's also tested for a magnet, and the other methods have spin only where it found one. Wavenumbers are with the slab held still, so by the reduced mass the stretch of a bond to one of its atoms is too low, by up to about half where that atom is much the lighter. Reactants and products are each at their lowest found, and apart, from runs that aren't among those timed here. Atoms count as bonded within 1.22 times the sum of their covalent radii plus 0.1 Å, and hollows of different stacking aren't told apart.", "search": "The learned potential PET-MAD began 18 scans and 40 guesses with the bonds half made, and refined the lowest, which it also tried at 24 other places. Another learned potential climbed from 32 copies of the lowest tops. DFT tried 1 of the lowest paths, and a lower one may exist. Moves between sites and conformers are taken to be faster than the step. One calculator jumped between all these structures, which is the likely cause of any warning on its trajectory's energy.", "known_errors": ["Against 15 barriers of small molecules on Ru, Rh, Ir and NiAl, derived from measurements (three are those of functionals that match molecular beams, one of them RPBE), the mean absolute error was 0.41 eV (46% of the mean size) in rev-vdW-DF2, 0.50 (55%) in r²SCAN+rVV10, 0.35 (39%) in optB88-vdW and 0.16 (18%) in RPBE. On average rev-vdW-DF2 put the 7 from the gas 0.56 eV (77%) too low, the 5 splittings on the surface 0.29 eV (31%) too low and the 3 recombinations 0.28 eV (22%) too high. In rev-vdW-DF2, 29 differences between them of over 0.2 eV (0.87 on average) were 58% off, and 86% had the right sign. So rev-vdW-DF2 missed our pass mark (0.2 eV and 25%, with differences under 50% off and 85% right in sign). RPBE met it. Trends between faces are barely tested. No measured case had a halogen, a precursor or a large ligand, or was on Mo or a silicide.", "A random 162 steps were searched again on PET-MAD alone, about three times as hard and from another seed. In rev-vdW-DF2 its top was over 0.1 eV lower (about 14% of a typical barrier) in 24, and that much higher in 11. Only 10 of the lower ones were converged saddles that lead to the products, and those were at most 0.5 eV lower.", "As a test of the program alone, VASP made r²SCAN+rVV10 single points on the same structures for 1099 steps of smaller fragments without spin. Its barriers differed from our DFT code's by a mean 0.004 eV (0.6% of their mean size), and by at most 0.03."], "outcome": "The top is a saddle that was converged on DFT's forces, with a negative curvature along its mode. DFT relaxations from its two sides gave the structures before and after it. Those could stop at 0.05 eV/Å, so either may be a shelf and no true minimum. The saddle's mode hardly changes the reacting C–H distance, so it's mainly another motion, such as a turn, a slide or an approach to the slab.", "top_above_the_reactants_eV": {"rev-vdW-DF2": 1.2, "r²SCAN+rVV10": 1.38, "optB88-vdW": 1.21, "RPBE": 1.22, "range": "0.18 eV, 14% of their mean size (0.18 eV without RPBE)"}, "reaction_energy_eV": {"rev-vdW-DF2": 0.25, "r²SCAN+rVV10": 0.28, "optB88-vdW": 0.28, "RPBE": 0.27, "range": "0.03 eV, 11% of their mean size (0.03 eV without RPBE)", "signs": "agree"}, "rates": {"about": "By transition-state theory, at kT/h over the highest in free energy of the top and the two sides, with no tunnelling, diffusion or count of equivalent paths. Where two fragments meet, a constant is per site, and is to be multiplied by both coverages. The adsorbate's atoms vibrate harmonically on a rigid slab, with imaginary modes and those under 50 cm⁻¹ raised to that, which understates the entropy of what is loosely bound.", "°C": [200, 300, 400], "forward": {"rev-vdW-DF2_zero_point_change_to_the_top_eV": -0.08, "rev-vdW-DF2_prefactor_over_the_top_at_300_°C_per_s": "8.4e+12", "log10_rate_constant_per_s": {"rev-vdW-DF2": [0.9, 3.0, 4.6], "r²SCAN+rVV10": [-1.0, 1.4, 3.2], "optB88-vdW": [0.9, 3.0, 4.5], "RPBE": [0.7, 2.9, 4.4], "range": [1.9, 1.6, 1.4], "range_without_RPBE": [1.9, 1.6, 1.4]}}, "backward": {"rev-vdW-DF2_zero_point_change_to_the_top_eV": 0.06, "rev-vdW-DF2_prefactor_over_the_top_at_300_°C_per_s": "7.0e+12", "log10_rate_constant_per_s": {"rev-vdW-DF2": [2.0, 3.9, 5.3], "r²SCAN+rVV10": [0.4, 2.6, 4.1], "optB88-vdW": [2.4, 4.2, 5.5], "RPBE": [2.0, 3.9, 5.3], "range": [2.0, 1.6, 1.4], "range_without_RPBE": [2.0, 1.6, 1.4]}}}, "in_rev-vdW-DF2": {"apart": {"CHCHC*": "C to 2 Al and 1 Ti (×2); C to 1 Ti", "CHCC*": "C to 2 Al and 1 Ti (×2); C to 2 Al", "H*": "H to 2 Al and 1 Ti"}, "along_the_path": {"before": {"eV_against_the_top_on_the_structures_mesh": -0.95, "parting_C2–H3_Å": 1.1, "bonded": "C to 2 Al and 1 Ti (×2); C to 1 Ti"}, "top": {"eV_against_the_top_on_the_structures_mesh": 0.0, "parting_C2–H3_Å": 1.15, "bonded": "C to 2 Al and 1 Ti; C to 1 Ti; C to 2 Al"}, "after": {"eV_against_the_top_on_the_structures_mesh": -0.93, "parting_C2–H3_Å": 2.33, "bonded": "C to 2 Al and 1 Ti; C to 1 Ti; H to 2 Al and 1 Ti; C to 2 Al"}}, "at_the_top": {"bonds_to_the_slab_Å": {"C1–Al(s)": [1.96, 2.01], "C1–Ti(s)": [2.35], "C2–Ti(s)": [2.34], "C4–Al(s)": [2.04, 2.11]}, "own_bonds_Å": {"C1–C2": 1.39, "C2–H3": 1.15, "C2–C4": 1.45, "C4–H5": 1.1}, "bader_charge_e": -2.93, "bader_charges_e": {"C1": -1.51, "C2": -0.18, "H3": -0.12, "C4": -1.16, "H5": 0.04}, "work_function_eV": {"clean": 4.3, "with_it": 4.22}, "d_band_centre_of_the_bonded_atoms_when_clean_eV": 1.23, "largest_move_of_a_slab_atom_Å": 0.82, "wavenumbers_cm-1": "552i 234 302 330 410 429 601 625 686 1015 1049 1356 1372 2243 2964", "structure_Å": "C1 0.00 0.00 0.81; C2 -0.42 -1.31 0.97; H3 -1.43 -1.47 0.44; C4 0.03 -2.63 1.38; H5 0.61 -2.72 2.31; Ti(s) 0.03 -1.01 -1.31; Al(s) 1.50 1.09 0.19; Al(s) -1.41 1.22 0.06; Al(s) -1.33 -3.86 0.51; Al(s) 1.48 -3.27 -0.01"}}, "notes_on_the_results": {"doubts": ["The top moves an atom of the slab by 0.82 Å, so it doesn't simply lie on the face as that was cut."]}, "run_times": ["a search for a fragment's poses with the learned potential PET-MAD (89 atoms): 405 s on 16 vCPUs (AMD EPYC).", "a search for a step's saddles with the learned potential PET-MAD (89 atoms): 568 s on 16 vCPUs (Intel Xeon).", "rev-vdW-DF2 search for a saddle and its ends in our DFT code, with the learned potential PET-MAD choosing the steps (89 atoms): 1,142 s on 16 vCPUs (Intel Xeon).", "rev-vdW-DF2 relaxation of a slab in our DFT code (84 atoms): 22 s on 16 vCPUs (AMD EPYC).", "rev-vdW-DF2 single point on a slab in our DFT code, with a search for lower electronic states, 3 runs (84 to 89 atoms): 16 to 1,152 s each on 16 vCPUs (AMD EPYC, Intel Xeon).", "r²SCAN+rVV10 single point on a slab in our DFT code, with a search for lower electronic states, 2 runs (84 to 89 atoms): 87 to 111 s each on 16 vCPUs (AMD EPYC).", "optB88-vdW single point on a slab in our DFT code, with a search for lower electronic states, 2 runs (84 to 89 atoms): 23 to 85 s each on 16 vCPUs (AMD EPYC, Intel Xeon).", "RPBE single point on a slab in our DFT code, with a search for lower electronic states, 2 runs (84 to 89 atoms): 21 to 113 s each on 16 vCPUs (AMD EPYC, Intel Xeon).", "searches for saddles and their ends with a learned potential, and not DFT (89 atoms): 7 s on one shared H100.", "rev-vdW-DF2 force constants of an adsorbate by finite differences in our DFT code (89 atoms): 1,575 s on 16 vCPUs (Intel Xeon)."]}